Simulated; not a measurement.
{"formula": "BeCdSi2P4", "space_group": "I-4", "property": "point defect", "of": {"defect": "In on Cd's site"}, "method": {"name": "r²SCAN supercell at one k-point, searched from several starting structures in PBEsol, corrected for its size, and set against HSE06's band edges", "program": "VASP 6.6.1, with our DFT code for the band edges and the permittivity, and pydefect 0.10.1 for the correction"}, "notes": ["Charges from +1 to −1 were calculated, in a supercell of 48 atoms whose images lie 10.0 Å apart. There, at one mean-value k-point, away from Γ, VASP relaxed ten defect structures with PBEsol, and then, with r²SCAN, the best at each charge that the defect held. A relaxation stops, often at its first step in the second functional, once it is predicted to gain under 4 meV more in the first or 8 meV in the second, and that gain is counted. One that runs out of steps may have up to 50 meV left. The size correction (after Kumagai and Oba) uses a static permittivity of 11.1 to 11.3 by axis.", "Only the nearest neighbours are listed, so longer bonds may be left out.", "The remaining notes are on the crystal's structure and ground state.", "The gap in r²SCAN is typically 20 to 30% too narrow, by our tests."], "caution": "Some of these results are doubtful; see the notes after them.", "values": {"host_band_gap_eV": 2.06, "stable_charges": [1, 0], "transition_levels": [{"charges": "+1/0", "above_valence_band_eV": 2.02, "below_conduction_band_eV": 0.04, "kind": "shallow donor"}], "formation_energy_with_fermi_level_at_valence_band_top_eV": {"+1": -1.19, "0": 0.83}, "formation_energy_with_fermi_level_in_mid_gap_eV": -0.16, "growth_for_these_energies": {"favours_the_defect": "most", "chemical_potentials_from_elements_at_0_K_eV": {"In": -0.39, "Cd": -0.43}, "in_equilibrium_with": ["the phases into which the crystal would decompose, in its place", "solid CdSiP₂ from the Materials Project", "solid InP from the Materials Project", "solid SiP from the Materials Project"]}}, "structure": {"cell": {"a": 5.376, "c": 10.466}, "sites": [["Be", "2a", 0, 0, 0], ["Cd", "2c", 0, 0.5, 0.25], ["Si", "2b", 0, 0, 0.5], ["Si", "2d", 0, 0.5, 0.75], ["P", "8g", 0.2257, 0.2668, 0.8856]], "relaxed_in": "r²SCAN", "starting_structure": "a calculated one from the Open Quantum Materials Database"}, "ground_state": {"method": "r²SCAN", "program": "our DFT code", "energy_above_hull_meV_per_atom": 48, "magnetic_order": "none"}, "notes_on_the_results": {"notes": ["Aligned by the mean electrostatic potential, HSE06's valence-band top lies 0.32 eV below r²SCAN's, and its conduction-band bottom 0.10 eV above r²SCAN's, whose gap is 1.64 eV with the supercell's settings. Unless it is said below, a deep level stays put while those edges move, so its depth changes by that edge's shift.", "The level (+1/0) is shallow: no deeper state of its electron was found by a search that began in PBEsol, and a hydrogen-like model with a calculated band mass of 0.36 free-electron masses binds it by roughly 0.039 eV.", "At a charge of +1, it has 4 P at 2.51 Å, where Cd had 4 P at 2.50 Å.", "These energies put the crystal 48 meV per atom above its competing phases of other formulas, so it is taken as level with them, which narrows the chemical potentials' range or fixes them.", "At a charge of −1 the extra electrons spread widely from each of the search's usual starting structures that settled in PBEsol, whose conduction band lies too low. So four distorted starting structures were relaxed again at a k-point where that band lies 0.12 eV higher. None gave a settled structure with those electrons localised in the gap. A DX centre isn't ruled out.", "With the Fermi level less than 1.19 eV above the valence-band top its energy is below zero, so it would form until it had pushed the Fermi level back."], "on_the_method": {"known_error": "Twenty donors' levels were 0.15 eV from measured ones on average, but the seven deeper than 0.1 eV were 0.4 off and the worst 1.4; formation energies were 0.5 eV off for Schottky and Frenkel pairs, nearly all in halides, and a like calculation of neutral oxygen vacancies was 0.8 eV off."}}, "run_times": {"this_property": ["Our DFT code, r²SCAN single point (8 atoms, 75 k-points): 6 s on 4 vCPUs (Intel Xeon Platinum 8488C).", "Our DFT code, HSE06 single point with band energies (8 atoms, 75 k-points, bands at 3 k-points): 46 s on 16 vCPUs (AMD EPYC).", "Our DFT code, r²SCAN single point with band energies (8 atoms, 128 k-points, bands at 4 k-points): 6 s on 4 vCPUs (AMD EPYC).", "Our DFT code, r²SCAN DFPT Γ-point phonons, permittivity and Born charges with their ground state (8 atoms, 5×5×5 k-mesh, further k-points of its own for the field's response): 25 s on 16 vCPUs (AMD EPYC).", "pydefect, finite-size charge corrections, 9 runs: 2 to 3 s each on 4 vCPUs (AMD EPYC), summing to 24 s.", "Its runs, timed or not, include those on the perfect crystal, and any on an element, but not those behind its hull of competing phases."]}}